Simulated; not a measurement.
{"formula": "La5As4N", "space_group": "I4", "property": "spin–orbit splittings at the band edges", "method": {"name": "r²SCAN with spin–orbit coupling", "program": "dft", "known_error": "In our tests on 11 semiconductors with no atom heavier than tellurium, r²SCAN's split-off energies were typically 5% under the measured ones (in Carrier and Wei, arXiv:cond-mat/0403409), while its gaps are usually too narrow, and its spin splittings have had only one test against measurement (Sakano et al., arXiv:1205.3005)."}, "notes": ["The bands, and so the gap, were made self-consistent with spin–orbit coupling, with no atom moved.", "Coordinates of k are in the reciprocal axes of the conventional cell."], "caution": "Some of these results are doubtful; see the notes after them.", "values": {"r²SCAN_gap_without_the_coupling_eV": 0.2, "r²SCAN_gap_with_the_coupling_eV": 0.12, "valence_top_at": "Γ", "conduction_bottom_at": "zone-boundary point k = (1, 0, 0)", "valence_split_off_energy_eV": 0.23, "valence_spin_splitting_meV": 0, "valence_spin_splitting_coefficient_α_eV_Å": 0.06, "conduction_spin_splitting_meV": 0, "conduction_spin_splitting_coefficient_α_eV_Å": 0.07}, "structure": {"cell": {"a": 9.461, "c": 6.138}, "sites": [["La", "2a", 0, 0, 0], ["La", "8c", 0.0923, 0.2788, 0.4454], ["As", "8c", 0.0946, 0.3019, 0.9398], ["N", "2a", 0, 0, 0.3797]], "relaxed_in": "r²SCAN+rVV10", "starting_structure": "a calculated one from the Alexandria database"}, "ground_state": {"method": "r²SCAN+rVV10", "program": "dft", "energy_above_hull_meV_per_atom": 102, "magnetic_order": "none"}, "notes_on_the_results": {"notes": ["In so narrow a gap the coupling may have inverted the bands, which this calculation doesn't check.", "Without the coupling, the valence edge at Γ has three levels within 171 meV. With it, the second pair of levels there lies 98 meV lower than the first, and the third 326 meV lower. That fits one threefold level which the crystal field has split, with a split-off energy of 232 meV, though the levels' orbitals weren't examined.", "Without the coupling, the conduction edge isn't a threefold level that lies clear of the other bands, so it gets no split-off energy.", "Spins at the valence edge: the band's two branches lie within 1 meV of each other. Near Γ they part by 2αk, with a linear coefficient α of 0.06 eV Å along [0 0 1] and under 0.05 across it. The spins keep mostly to one axis, along [0 0 1]. Their component along it makes up 100% of their squared length, with each direction of k weighted by its splitting squared. But the spin–orbit field that splits the branches keeps less to one axis than the spins do, since they follow it more fully along some axes than along others. The field's share, which is the largest α² over the sum of α² along α's three principal axes, is 46%, and counts as the overall share. Rashba's pattern makes up 0% of the spins' squared length, with the same weights.", "Spins at the conduction edge: the band's two branches lie within 1 meV of each other. Near the zone-boundary point k = (1, 0, 0) they part by 2αk, with a linear coefficient α of 0.07 eV Å across [0 0 1] and next to nothing along it. The spins mix Rashba's pattern with a radial one. Their component along any one axis makes up at most 50% of their squared length, with each direction of k weighted by its splitting squared. Rashba's pattern makes up 45% of the spins' squared length, with the same weights.", "The remaining notes are on the crystal's structure and ground state.", "In r²SCAN+rVV10, a gap as narrow as this crystal's is often half the real one, or less."]}, "run_times": {"this_property": ["r²SCAN single point, 2 runs (10 atoms): 17 s (32 k-points) and 46 s (160 k-points) on 4 vCPUs (Intel Xeon).", "r²SCAN single point with band energies, 2 runs (10 atoms, 96 k-points): 33 s (bands at 6 k-points) and 90 s (bands at 60 k-points) on 4 vCPUs (Intel Xeon).", "r²SCAN+SOC single point with band energies (10 atoms, 48 k-points, with a search for the band edges over many further k-points): 69 s on 16 vCPUs (Intel Xeon).", "Together these used 31 vCPU-minutes."]}}